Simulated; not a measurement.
{"material": "amorphous B₀.₈P₀.₂O₁.₇ on monolayer WS₂", "family": "amorphous insulators on monolayer channels", "design": {"channel": "WS2", "host": "B", "guest": "P", "share": 0.2, "nitrogen": 0}, "what": "one cell of amorphous B₀.₈P₀.₂O₁.₇", "formula": "B37O78P9", "method": "Quenched from the melt with the learned potential PET-MAD, which also gave the vibrations, and relaxed with its cell in r²SCAN (our DFT code). The gap with vibrations is from one snapshot, so its difference from the gap at rest is noisy. A gap is at Γ. It passes over one filled level for every 20 anions, and up to as many empty ones that are spread over fewer than ten atoms. The optical permittivity is from r²SCAN in VASP.", "check_against_measurements": {"summary": "This method failed its check, against 20 barriers for holes by photoemission on MoS₂ and WS₂ of one or more layers. A change of insulator was 1.31 eV off (root mean square), where 0.5 was allowed and predicting no change gives 1.28. The values were 1.0 eV off, and the worst, one each of TiO₂ and ZnO, 2.5 eV. Three changes of channel on silica were 0.95 eV off, against 0.57. Six conduction edges by internal photoemission were from 0.4 eV too low to 1.4 eV too high. These figures are from before hydrogen was tethered to the anions in the melt. The channel's gap, which the barrier for electrons subtracts, is unchecked, as are the density, the permittivity and the bonds.", "properties": {}}, "caveats": ["By our own rule, a cell is partly crystallised if its cations' strongest Bragg peak is over half a perfect crystal's. Glassy ones have 0.15 to 0.4 of it, and some lie between.", "The hybrid's gaps of these glasses can miss those of real films by about 2 eV either way. Silica's is 9.9 eV against a measured 8.9 (Afanas'ev and Stesmans, 2000)."], "quench_ps": 13.8, "partly_crystallised": false, "density_g_cm3": 1.674, "optical_permittivity_zz": 1.924, "gap_ev": {"r2scan": 5.904, "hse06": 6.982, "dielectric_dependent_pbe0": 10.473, "dielectric_dependent_pbe0_with_vibrations": 9.968}, "cations": {"B": {"anions_around": 3.135, "median_bond_angstrom": 1.381}, "P": {"anions_around": 4.0, "median_bond_angstrom": 1.54}}, "largest_force_left_ev_angstrom": 0.037, "structure_from_learned_potential": {"lattice_angstrom": [[12.504, 0.0, 0.0], [0.0, 12.504, 0.0], [0.0, 0.0, 12.504]], "sites_fractional": [["O", 0.5978, 0.6994, 0.1719], ["O", 0.3082, 0.3952, 0.2523], ["O", 0.0649, 0.5718, 0.5338], ["B", 0.5544, 0.2946, 0.3605], ["P", 0.0001, 0.0163, 0.8485], ["B", 0.131, 0.2043, 0.2916], ["B", 0.2659, 0.5033, 0.8166], ["O", 0.5472, 0.3181, 0.8477], ["O", 0.5447, 0.5514, 0.5168], ["O", 0.6561, 0.9657, 0.6927], ["B", 0.0788, 0.909, 0.194], ["B", 0.3878, 0.3428, 0.6105], ["P", 0.6726, 0.0782, 0.7143], ["B", 0.4779, 0.536, 0.6043], ["O", 0.9968, 0.7053, 0.4037], ["O", 0.9274, 0.4336, 0.5434], ["B", 0.4729, 0.8766, 0.7901], ["O", 0.8148, 0.3064, 0.1034], ["B", 0.9677, 0.7964, 0.4667], ["O", 0.1525, 0.4417, 0.1561], ["O", 0.291, 0.5639, 0.1646], ["B", 0.2798, 0.7308, 0.0263], ["B", 0.7236, 0.2588, 0.616], ["O", 0.7331, 0.9682, 0.1509], ["B", 0.5642, 0.7964, 0.1458], ["B", 0.2515, 0.4667, 0.1928], ["B", 0.7656, 0.9496, 0.2561], ["P", 0.5802, 0.9289, 0.9769], ["O", 0.4996, 0.772, 0.7808], ["O", 0.8858, 0.996, 0.9168], ["O", 0.0874, 0.2828, 0.7981], ["O", 0.6985, 0.9316, 0.9245], ["B", 0.8947, 0.3251, 0.5407], ["O", 0.608, 0.2025, 0.3591], ["O", 0.309, 0.1131, 0.5332], ["O", 0.6884, 0.6283, 0.9091], ["O", 0.5014, 0.9346, 0.8842], ["B", 0.6799, 0.0606, 0.113], ["O", 0.1454, 0.208, 0.5385], ["O", 0.9634, 0.247, 0.5197], ["O", 0.1827, 0.9864, 0.455], ["O", 0.6888, 0.9045, 0.321], ["B", 0.119, 0.3944, 0.7746], ["B", 0.3911, 0.8809, 0.6198], ["B", 0.794, 0.3757, 0.0384], ["B", 0.6017, 0.1232, 0.2828], ["O", 0.2781, 0.7331, 0.9154], ["P", 0.7705, 0.0356, 0.924], ["O", 0.6664, 0.5416, 0.0954], ["O", 0.0312, 0.8159, 0.1535], ["O", 0.626, 0.5464, 0.3304], ["O", 0.4142, 0.9306, 0.7175], ["O", 0.652, 0.1383, 0.1876], ["O", 0.0259, 0.9233, 0.7856], ["O", 0.0013, 0.7575, 0.5678], ["B", 0.0828, 0.7481, 0.0876], ["O", 0.8901, 0.2989, 0.7421], ["B", 0.026, 0.6709, 0.5041], ["B", 0.0638, 0.2372, 0.4736], ["P", 0.5536, 0.4948, 0.4056], ["O", 0.167, 0.1049, 0.3055], ["O", 0.9936, 0.1475, 0.0845], ["O", 0.5292, 0.8693, 0.217], ["O", 0.5683, 0.1416, 0.7439], ["O", 0.3337, 0.9263, 0.5434], ["O", 0.0567, 0.4675, 0.8403], ["B", 0.5876, 0.9321, 0.2847], ["O", 0.7868, 0.3119, 0.5494], ["O", 0.934, 0.607, 0.8795], ["O", 0.2407, 0.6039, 0.7689], ["O", 0.4803, 0.6113, 0.6824], ["O", 0.0074, 0.0436, 0.3936], ["O", 0.3222, 0.5404, 0.9066], ["B", 0.3835, 0.6061, 0.1271], ["O", 0.4675, 0.3102, 0.2955], ["O", 0.5489, 0.0309, 0.3091], ["O", 0.2311, 0.4058, 0.7925], ["B", 0.285, 0.6382, 0.8653], ["B", 0.2702, 0.0105, 0.5091], ["O", 0.9759, 0.1197, 0.78], ["O", 0.0737, 0.0504, 0.9414], ["B", 0.9856, 0.5419, 0.8109], ["O", 0.0957, 0.4154, 0.6556], ["O", 0.5737, 0.0252, 0.0489], ["O", 0.7337, 0.1476, 0.6311], ["O", 0.9565, 0.5536, 0.7019], ["O", 0.1928, 0.7564, 0.0834], ["B", 0.1108, 0.3413, 0.1437], ["B", 0.5807, 0.5973, 0.1386], ["O", 0.7462, 0.1046, 0.0191], ["P", 0.5483, 0.2702, 0.7424], ["B", 0.0514, 0.0612, 0.0537], ["B", 0.2544, 0.2062, 0.5388], ["B", 0.9306, 0.9712, 0.3758], ["O", 0.5842, 0.374, 0.4326], ["O", 0.3076, 0.3041, 0.5497], ["O", 0.8628, 0.982, 0.2885], ["P", 0.0125, 0.4908, 0.6114], ["B", 0.4712, 0.7198, 0.6866], ["O", 0.4286, 0.7775, 0.6046], ["O", 0.8454, 0.6217, 0.0442], ["B", 0.9396, 0.6349, 0.9847], ["O", 0.7774, 0.4505, 0.966], ["O", 0.5703, 0.8223, 0.0348], ["O", 0.7462, 0.0992, 0.8205], ["O", 0.4803, 0.5547, 0.1384], ["O", 0.0766, 0.2632, 0.3689], ["B", 0.403, 0.398, 0.3023], ["P", 0.7387, 0.5708, 0.9963], ["O", 0.3757, 0.7025, 0.0749], ["O", 0.9371, 0.2435, 0.9295], ["O", 0.6398, 0.3115, 0.6652], ["B", 0.9852, 0.2431, 0.0316], ["O", 0.4143, 0.4485, 0.6121], ["O", 0.0315, 0.672, 0.0272], ["B", 0.119, 0.0165, 0.3634], ["P", 0.9706, 0.2461, 0.8092], ["O", 0.4444, 0.271, 0.6742], ["O", 0.9147, 0.8836, 0.4412], ["O", 0.1078, 0.9188, 0.2949], ["O", 0.0918, 0.9889, 0.1181], ["O", 0.1471, 0.2541, 0.1951], ["O", 0.0347, 0.3333, 0.0639], ["O", 0.4335, 0.4851, 0.3643]]}, "structure_after_r2scan": {"lattice_angstrom": [[12.331, -0.532, -0.126], [-0.532, 12.753, -0.258], [-0.126, -0.258, 12.184]], "sites_fractional": [["O", 0.606, 0.7265, 0.2039], ["O", 0.3147, 0.3839, 0.2399], ["O", 0.0495, 0.5735, 0.5363], ["B", 0.5773, 0.3206, 0.3412], ["P", 0.9879, 0.0253, 0.8325], ["B", 0.1224, 0.2017, 0.29], ["B", 0.2784, 0.5131, 0.836], ["O", 0.6028, 0.2894, 0.8395], ["O", 0.5548, 0.565, 0.5211], ["O", 0.6014, 0.9418, 0.6659], ["B", 0.0758, 0.9361, 0.1589], ["B", 0.3996, 0.3355, 0.6165], ["P", 0.6355, 0.0525, 0.684], ["B", 0.4835, 0.5361, 0.606], ["O", 0.0465, 0.7356, 0.4339], ["O", 0.9275, 0.4108, 0.553], ["B", 0.438, 0.864, 0.8053], ["O", 0.8253, 0.3047, 0.0565], ["B", 0.9501, 0.7817, 0.4652], ["O", 0.1503, 0.4327, 0.1618], ["O", 0.2987, 0.555, 0.1719], ["B", 0.2972, 0.7333, 0.0774], ["B", 0.7113, 0.2228, 0.5841], ["O", 0.7563, 0.9888, 0.1335], ["B", 0.5569, 0.8052, 0.1642], ["B", 0.2548, 0.457, 0.1925], ["B", 0.7809, 0.9636, 0.2405], ["P", 0.5661, 0.9209, 0.9848], ["O", 0.4683, 0.7643, 0.7929], ["O", 0.8659, 0.9903, 0.8836], ["O", 0.0887, 0.2881, 0.7794], ["O", 0.6739, 0.9237, 0.91], ["B", 0.9026, 0.2958, 0.5758], ["O", 0.6349, 0.2375, 0.3389], ["O", 0.3278, 0.1059, 0.5342], ["O", 0.6976, 0.6547, 0.9683], ["O", 0.4708, 0.9228, 0.9029], ["B", 0.6916, 0.0679, 0.0989], ["O", 0.1588, 0.1829, 0.5311], ["O", 0.9835, 0.2326, 0.5458], ["O", 0.2168, 0.9767, 0.4211], ["O", 0.6967, 0.9435, 0.3104], ["B", 0.1267, 0.4026, 0.7732], ["B", 0.3788, 0.8696, 0.6218], ["B", 0.7815, 0.3824, 0.0251], ["B", 0.623, 0.1482, 0.269], ["O", 0.2966, 0.7312, 0.963], ["P", 0.7515, 0.0268, 0.8958], ["O", 0.6888, 0.5675, 0.1576], ["O", 0.0494, 0.8462, 0.0913], ["O", 0.6135, 0.5924, 0.3326], ["O", 0.3799, 0.911, 0.7303], ["O", 0.677, 0.1519, 0.1732], ["O", 0.0256, 0.9378, 0.7701], ["O", 0.9101, 0.7048, 0.5394], ["B", 0.1024, 0.758, 0.0889], ["O", 0.8942, 0.2922, 0.7047], ["B", 0.005, 0.6635, 0.5066], ["B", 0.0706, 0.2218, 0.4821], ["P", 0.5565, 0.5145, 0.4045], ["O", 0.1738, 0.1146, 0.3014], ["O", 0.9392, 0.1608, 0.0616], ["O", 0.5235, 0.8877, 0.2266], ["O", 0.5434, 0.1231, 0.7216], ["O", 0.3498, 0.9229, 0.5369], ["O", 0.0641, 0.4634, 0.8478], ["B", 0.5918, 0.962, 0.2815], ["O", 0.7949, 0.2671, 0.5336], ["O", 0.9358, 0.5826, 0.9017], ["O", 0.2521, 0.613, 0.8004], ["O", 0.4643, 0.6096, 0.6828], ["O", 0.0312, 0.0134, 0.3986], ["O", 0.3417, 0.5463, 0.9302], ["B", 0.398, 0.6079, 0.1606], ["O", 0.4823, 0.3208, 0.2819], ["O", 0.5615, 0.0618, 0.3023], ["O", 0.2403, 0.4169, 0.7996], ["B", 0.3025, 0.6421, 0.9021], ["B", 0.293, 0.0033, 0.4959], ["O", 0.9655, 0.1223, 0.7595], ["O", 0.0503, 0.0714, 0.9359], ["B", 0.9899, 0.5299, 0.8243], ["O", 0.108, 0.434, 0.656], ["O", 0.5754, 0.0201, 0.0564], ["O", 0.6979, 0.1122, 0.5933], ["O", 0.957, 0.5429, 0.7146], ["O", 0.2078, 0.7581, 0.1289], ["B", 0.094, 0.3359, 0.1402], ["B", 0.5966, 0.6165, 0.2092], ["O", 0.7354, 0.1051, 0.9876], ["P", 0.558, 0.2512, 0.7329], ["B", 0.0096, 0.0879, 0.0455], ["B", 0.2679, 0.1902, 0.5353], ["B", 0.9442, 0.949, 0.3692], ["O", 0.6141, 0.4101, 0.4075], ["O", 0.3221, 0.2917, 0.5473], ["O", 0.8851, 0.9614, 0.2734], ["P", 0.0096, 0.4868, 0.6156], ["B", 0.4478, 0.7141, 0.6907], ["O", 0.4096, 0.7673, 0.606], ["O", 0.8683, 0.6129, 0.0783], ["B", 0.9553, 0.6223, 0.0061], ["O", 0.7394, 0.4648, 0.9951], ["O", 0.5625, 0.8204, 0.0466], ["O", 0.7244, 0.0748, 0.7851], ["O", 0.4933, 0.5649, 0.1748], ["O", 0.0707, 0.2511, 0.3752], ["B", 0.4102, 0.3955, 0.2931], ["P", 0.7433, 0.5886, 0.0477], ["O", 0.3923, 0.7112, 0.1318], ["O", 0.9199, 0.2599, 0.898], ["O", 0.6311, 0.2799, 0.6312], ["B", 0.9365, 0.2617, 0.0214], ["O", 0.441, 0.4363, 0.607], ["O", 0.0535, 0.6662, 0.0412], ["B", 0.1385, 0.0125, 0.3446], ["P", 0.9698, 0.2464, 0.7866], ["O", 0.4425, 0.278, 0.6999], ["O", 0.9054, 0.8656, 0.4328], ["O", 0.1255, 0.9303, 0.255], ["O", 0.0418, 0.0288, 0.1234], ["O", 0.1177, 0.2473, 0.1892], ["O", 0.0181, 0.3377, 0.0577], ["O", 0.436, 0.4814, 0.3685]]}, "run_times": ["r²SCAN and HSE06 on the channel in our DFT code, 2 runs (3 to 12 atoms): 22 to 28 s each on 16 vCPUs (AMD EPYC, Intel Xeon).", "melt, quench and vibrations of the glass with PET-MAD, 6 runs (124 atoms): 1,064 to 1,942 s each on 4 vCPUs (Intel Xeon).", "r²SCAN relaxation of the glass in our DFT code, 6 runs (124 atoms): 402 to 714 s each on 16 vCPUs (AMD EPYC).", "levels of the glass in our DFT code, once with HSE06 and twice with dielectric-dependent PBE0, 6 runs (124 atoms): 261 to 465 s each on 16 vCPUs (AMD EPYC, Intel Xeon).", "melt and quench of the film with PET-MAD, 16 runs (147 atoms): 931 to 3,254 s each on 4 vCPUs (AMD EPYC, Intel Xeon).", "relaxation of the sheet on the film with PET-MAD and D3, 16 runs (183 atoms): 341 to 824 s each on 4 vCPUs (AMD EPYC, Intel Xeon).", "r²SCAN+rVV10 relaxation of the stack in our DFT code, 16 runs (183 atoms): 63 to 159 s each on 16 vCPUs (AMD EPYC)."]}